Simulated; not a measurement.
{"formula": "TiFeRhAl", "space_group": "F-43m", "property": "surface energy and band edges", "of": {"face": "(1 1 0)", "termination": "TiFeRhAl, with TiFeRhAl at 2.09 Å beneath it as cut"}, "method": {"name": "r²SCAN on a slab, with HSE06 for the band edges that are marked so", "program": "dft", "known_error": "In our tests on ten faces, ionisation energies were on average 0.4 eV off in HSE06 and 0.8 in r²SCAN, and up to 1.1 and 1.7 too low (MgO), and seven faces' affinities 0.3 and 0.4 eV off on average, and up to 0.9 and 1.2; the surface energy is untested."}, "notes": ["The slab has no spin, so any moment that Fe would take up at the face is left out.", "The band edges given are the crystal's own.", "The surface stress is rough: in our test on one face of a metal, it went from 0.8 to 1.9 N/m with the mesh and the thickness.", "The cut breaks 16.1 Fe–Rh (2.96 Å), 16.1 Ti–Al (2.96 Å), 8.1 Fe–Al (2.57 Å), 8.1 Rh–Al (2.57 Å), 8.1 Ti–Fe (2.57 Å) and 8.1 Ti–Rh (2.57 Å) bonds per nm², for the two new faces together.", "The slab is bare and stoichiometric. A learned potential (PET-OMat) chose its cut and starting positions, from which r²SCAN relaxed it, with its middle held. A reconstruction may have been missed.", "The remaining notes are on the crystal's structure and ground state.", "In an intermetallic compound, boride, carbide or silicide of a transition metal, the gap in r²SCAN can be too wide as well as too narrow."], "caution": "Some of these results are doubtful; see the notes after them.", "values": {"surface_energy_J_per_m2": 2.75, "ionisation_energy_eV": 4.44, "electron_affinity_eV": 4.06, "ionisation_energy_hse06_eV": 4.62, "electron_affinity_hse06_eV": 3.33, "work_function_eV": 4.49, "gap_at_face_eV": 0.0, "tensile_surface_stress_averaged_over_directions_N_per_m": 2.7, "outer_atoms_move_out_from_slab_middle_A": {"Ti": -0.01, "Fe": -0.14, "Rh": -0.08, "Al": 0.09}}, "structure": {"cell": {"a": 5.924}, "sites": [["Ti", "4a", 0, 0, 0], ["Fe", "4c", 0.25, 0.25, 0.25], ["Rh", "4d", 0.75, 0.75, 0.75], ["Al", "4b", 0.5, 0.5, 0.5]], "relaxed_in": "r²SCAN", "starting_structure": "a calculated one from the Open Quantum Materials Database", "slab": {"atoms": 40, "thickness_A": 20.9, "surface_cell": {"a": 4.19, "b": 5.92, "gamma": 90.0}}}, "ground_state": {"method": "r²SCAN", "program": "dft", "energy_above_hull_meV_per_atom": 0, "magnetic_order": "none"}, "notes_on_the_results": {"notes": ["The face has states of its own at the Fermi level. Moments or a larger reconstruction could open a gap and lower the energy.", "The band edges in HSE06 rest on its gap for the crystal, of 1.29 eV. In our tests on eight semiconductors of Ru or Ir, HSE06's gaps were 0.3 eV wider than measured on average, and r²SCAN's were the nearer in six.", "HSE06 was run on a mesh that is coarse for a slab with no gap, so its band edges are less sure."]}, "run_times": {"this_property": ["The learned potential PET-OMat, first guess at the structure, which DFT may not use (4 atoms): 8 s on 4 vCPUs (AMD EPYC).", "The learned potential PET-OMat, screening and relaxations of candidate slabs, 3 runs (at most 128 atoms): from 27 s (1 face) to 66 s (7 faces) on 16 vCPUs (AMD EPYC), summing to 2.0 min.", "r²SCAN relaxation in a fixed cell, 12 runs (cell with vacuum): from 14 s (20 atoms, 36 k-points, 6 steps) to 74 s (40 atoms, 63 k-points, 5 steps) on 16 vCPUs (AMD EPYC), summing to 6.6 min.", "r²SCAN single point, 10 runs (cell with vacuum): from 18 s (20 atoms, 169 k-points) to 86 s (56 atoms, 100 k-points) on 16 vCPUs, summing to 7.7 min.", "r²SCAN single point, 12 runs: from 11 s (4 atoms, 490 k-points) to 76 s (4 atoms, 4,030 k-points) on 4 vCPUs (AMD EPYC), summing to 8.5 min.", "HSE06 single point with band energies (4 atoms, 7×7×7 k-mesh, bands at 3 k-points): 10 s on 16 vCPUs (AMD EPYC).", "r²SCAN single point with band energies (4 atoms, 7×7×7 k-mesh, bands at 1 k-point): 5 s on 4 vCPUs (AMD EPYC).", "r²SCAN single point with band energies (56 atoms, 100 k-points, bands at 28 k-points, cell with vacuum): 2.0 min on 16 vCPUs (AMD EPYC).", "HSE06 single point, 4 runs (cell with vacuum): from 45 s (20 atoms, 25 k-points) to 3.0 min (40 atoms, 16 k-points) on 16 vCPUs (AMD EPYC), summing to 6.0 min.", "Together these used 7.1 vCPU-hours.", "These runs were for 4 cuts of its faces together."]}}